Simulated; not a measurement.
{"formula": "Ba3GeO5", "space_group": "P-43m", "property": "dielectric response", "method": {"name": "r²SCAN perturbation theory, at 0 K", "program": "dft", "known_error": "In our tests against measurements, in r²SCAN, electronic permittivities of main-group and closed-shell compounds were typically 4% too high (65 crystals), and static ones under 20 were 4% off (85, mostly measured at room temperature)."}, "notes": ["The indices and the reflectance, at normal incidence, hold well below the gap and above the vibrations, and the polarisability is by Clausius and Mossotti's relation.", "Tensors have x along a and y in the plane of a and b, and a Born tensor is that of the atom at its site's listed position, with a row for each direction of the field. An element's sites are numbered in the structure's order.", "The listed frequencies are harmonic, at Γ and transverse, with each degenerate set given once. Stability away from Γ wasn't calculated.", "The static permittivity is for a cell that keeps its shape, so it leaves out any part from a piezoelectric strain.", "The remaining notes are on the crystal's structure and ground state.", "The gap in r²SCAN is typically 20 to 30% too narrow, by our tests."], "values": {"static_permittivity": 15.9, "electronic_permittivity": 3.43, "ionic_permittivity": 12.5, "refractive_index": 1.85, "principal_refractive_indices": [1.851, 1.851, 1.851], "birefringence": 0.0, "reflectance_below_the_gap": 0.089, "electronic_polarisability_Å3_per_formula_unit": 18.4, "static_permittivity_tensor": [[15.9, 0, 0], [0, 15.9, 0], [0, 0, 15.9]], "electronic_permittivity_tensor": [[3.43, 0, 0], [0, 3.43, 0], [0, 0, 3.43]], "born_charges_e": [{"site": "Ba", "mean": 2.63, "tensor": [[2.94, 0, 0], [0, 2.47, 0], [0, 0, 2.47]]}, {"site": "Ge", "mean": 3.09}, {"site": "O1", "mean": -2.64}, {"site": "O2", "mean": -2.08, "tensor": [[-2.08, -0.33, -0.33], [-0.33, -2.08, -0.33], [-0.33, -0.33, -2.08]]}], "infrared_active_frequencies_cm-1": [102, 157, 189, 353, 695], "permittivity_that_each_adds": [4.78, 3.59, 2.9, 0.85, 0.38], "other_optical_frequencies_cm-1": [47, 155, 354, 745], "highest_polar_longitudinal_frequency_cm-1": 742}, "measured": ["Measured on Ba3GeO5 (tetragonal): refractive index 1.9 (at 589 nm, least principal value).", "Measured on Ba3GeO5 (tetragonal): refractive index 1.91 (at 589 nm, greatest principal value)."], "structure": {"cell": {"a": 5.57}, "sites": [["Ba", "3c", 0, 0.5, 0.5], ["Ge", "1a", 0, 0, 0], ["O", "1b", 0.5, 0.5, 0.5], ["O", "4e", 0.1828, 0.1828, 0.1828]], "relaxed_in": "r²SCAN", "starting_structure": "a calculated one from the Open Quantum Materials Database"}, "ground_state": {"method": "r²SCAN", "program": "dft", "energy_above_hull_meV_per_atom": 73, "magnetic_order": "none"}, "notes_on_the_results": {"notes": ["Of the 12.5 that the ions add to the mean permittivity, 4.78 comes from the vibration at 102 cm⁻¹ (kinetic energy 80% Ba and 12% O), 3.59 from that at 157 cm⁻¹ (39% Ba, 30% O and 30% Ge) and 2.90 from that at 189 cm⁻¹ (89% O). The polar vibrations' mean frequency, weighted by what each adds and taken over inverse squares, is 134 cm⁻¹.", "The lowest optical vibration's kinetic energy is 72% Ba and 28% O, and the highest one's 100% O.", "The remaining notes are on the crystal's structure and ground state.", "The crystal lies 73 meV per atom above another structure of this formula, one from the Materials Project in space group P4/ncc."]}, "run_times": {"this_property": ["r²SCAN DFPT Γ-point phonons, permittivity and Born charges with their ground state (9 atoms, 5×5×5 k-mesh, further k-points of its own for the field's response): 27 s on 16 vCPUs (Intel Xeon)."]}}